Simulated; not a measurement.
{"formula": "La3Sb2Te", "space_group": "P-3m1", "property": "orbital make-up of the electronic states", "method": {"name": "r²SCAN+rVV10, with Löwdin's projections of the states", "program": "our DFT code", "known_error": "In our tests on 61 crystals, our DFT code and VASP agreed within 0.05 eV on a centre and 1 point on a share nine times in ten, but another choice of orbitals often changes a share by 10 to 60% of itself, and typically moves a centre by 0.1 eV, or by 0.3 for an early metal's d and 0.7 for a metal's p."}, "notes": ["Our DFT code projects the states on free atoms' orbitals, made orthogonal by Löwdin's method, and our own script averages over energy, so counts and shares are approximate.", "A shell's centre is the mean energy of the middle 80% of its filled states, over all its element's atoms, and its marks are the means around their 10% and 90% points. Its count includes its share of the bonds, so a formally empty shell has one too.", "Energies are from the Fermi level, and states are counted down to −12 eV, or −17 for La 5d, Sb 5s, Sb 5p, Te 5s and Te 5p. A shell may have gaps between its marks, so its centre is a mean and needn't be a level. Weight in a distant band can pull a mark far out, and the centre too.", "Densities of states are of both spins, and are converged to about 5%, except beside narrow peaks and in dips. Those at the Fermi level are averaged over about 0.1 eV, so beside a steep edge they take in its tail.", "The rest of the states lies in shells that aren't named, such as most elements' outer s, or in no orbital, as between the atoms. Most metals' empty p shells aren't projected on, so their neighbours' counts and shares take in part of that weight.", "The d shell of La is wide enough to take in part of the neighbours' states, so its weight in the filled states and at the Fermi level can be too high.", "The f shell of La is empty in the free atom, so its count is mixed in from other states, and its weight in the filled states and at the Fermi level depends much on the projection.", "These states are calculated without spin–orbit coupling, which would split Sb 5p and Te 5p."], "caution": "The crystal's structure or ground state is in some doubt; see the notes after the results.", "structure": {"cell": {"a": 4.602, "c": 11.283}, "sites": [["La", "1a", 0, 0, 0], ["La", "2d", "1/3", "2/3", 0.3262], ["Sb", "2d", "1/3", "2/3", 0.8325], ["Te", "1b", 0, 0, 0.5]], "relaxed_in": "r²SCAN+rVV10", "starting_structure": "a calculated one from the Open Quantum Materials Database"}, "values": {"filled_shells": {"La 5d": {"electrons_per_atom": 2.0, "centre_eV": null, "lower_mark_eV": null, "upper_mark_eV": -0.8}, "La 4f": {"electrons_per_atom": 0.2, "centre_eV": -1.98, "lower_mark_eV": -4.3, "upper_mark_eV": -0.3}, "Sb 5s": {"electrons_per_atom": 1.5, "centre_eV": -9.14, "lower_mark_eV": -9.4, "upper_mark_eV": -8.9}, "Sb 5p": {"electrons_per_atom": 3.7, "centre_eV": -2.32, "lower_mark_eV": -3.3, "upper_mark_eV": -1.7}, "Te 5s": {"electrons_per_atom": 1.6, "centre_eV": -12.08, "lower_mark_eV": -12.2, "upper_mark_eV": -11.9}, "Te 5p": {"electrons_per_atom": 4.5, "centre_eV": -3.84, "lower_mark_eV": -4.5, "upper_mark_eV": -2.8}}, "states_at_the_fermi_level_per_eV_per_atom": 0.34, "mean_states_per_eV_per_atom_in_ranges_from_the_fermi_level": {"−1.5 to 0 eV": 0.15, "−0.3 to 0 eV": 0.28, "0 to 0.3 eV": 0.45, "0 to 1.5 eV": 1.55}, "shares_at_the_fermi_level_percent": {"La 5d": 73, "La 4f": 13, "Sb 5p": 7, "Te 5p": 2, "the rest": 5}, "states_at_the_fermi_level_per_eV_per_atom_of_its_element": {"La 5d": 0.5, "La 4f": 0.086, "Sb 5s": 0.002, "Sb 5p": 0.076, "Te 5s": 0.003, "Te 5p": 0.049}}, "ground_state": {"method": "r²SCAN+rVV10", "program": "our DFT code", "energy_above_hull_meV_per_atom": 7, "magnetic_order": "none"}, "notes_on_the_results": {"notes": ["Part of La 5d lies far down, among the s bands, which pull its lower mark down to −7.6 eV, and can pull its centre too, which comes out at −2.81 eV, so neither is given as a value.", "Within 1.5 eV of the Fermi level the density of states, per eV and atom and averaged over about 0.1 eV, is highest (9.07) at the upper end of that range. Within 1.5 eV of the Fermi level it is lowest (0.009) at −1.05 eV.", "The remaining notes are on the crystal's structure and ground state.", "The crystal lies 7 meV per atom above another structure of this formula, one from Alexandria in space group Immm."]}, "run_times": {"this_property": ["Our DFT code, r²SCAN+rVV10 single point with density of states (6 atoms, 324 k-points, 1,734-point k-mesh for the density of states): 15 s on 16 vCPUs (AMD EPYC)."]}}